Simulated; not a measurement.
{"formula": "KTl2TiCl6", "space_group": "P-1", "property": "a calculation that gave no result", "of": {"calculation": "magnetocrystalline anisotropy", "settings": {"functional": "r2SCAN", "self-consistent": false}}, "method": {"name": "magnetocrystalline anisotropy, for the crystal as relaxed in r²SCAN+U+rVV10 (U = 1.4 eV on Ti)", "program": "dft"}, "notes": ["The remaining notes are on the crystal's structure and ground state.", "In our tests on five chlorides and bromides, the gap in r²SCAN with a U was up to 1.5 eV too narrow.", "r²SCAN+U+rVV10 can choose the wrong magnetic order, or give one to a crystal that really has none.", "A U can give moments to a compound with one d electron that really has none, as it does the metal SrVO₃, and VO₂, whose ions really pair.", "With a U, an order of the d orbitals can distort a crystal far more than it really does."], "caution": "The crystal's structure or ground state is in some doubt; see the notes after the results.", "structure": {"cell": {"a": 6.966, "b": 7.132, "c": 7.137, "alpha": 66.32, "beta": 66.06, "gamma": 66.57}, "sites": [["K", "1a", 0, 0, 0], ["Tl", "2i", 0.2546, 0.269, 0.2526], ["Ti", "1h", 0.5, 0.5, 0.5], ["Cl", "2i", 0.1851, 0.6866, 0.361], ["Cl", "2i", 0.294, 0.6366, 0.8128], ["Cl", "2i", 0.3704, 0.1872, 0.6893]], "relaxed_in": "r²SCAN+U+rVV10 (U = 1.4 eV on Ti)", "starting_structure": "a calculated one from the Alexandria database"}, "ground_state": {"method": "r²SCAN+U+rVV10", "program": "dft", "energy_above_hull_meV_per_atom": 15, "magnetic_order": "ferromagnetic", "kind_of_order_is_decided_in_this_method": false}, "notes_on_the_results": {"notes": ["The anisotropy is not settled, since second variation couldn't be solved, and self-consistent runs alone aren't made for an order of so low a symmetry. The finest k-mesh has 60 points, with a smearing of 0.05 eV.", "The remaining notes are on the crystal's structure and ground state.", "The crystal's relaxation began in space group R3 with 10 atoms in the primitive cell, and didn't keep that symmetry.", "The magnetic order is undecided, since the lowest states are too close to rank with confidence.", "The gap depends on the order: in r²SCAN+U+rVV10 and on the same k-points, another state, with opposed spins and no net moment, has a gap that is 0.18 eV wider."]}, "run_times": {"this_calculation": ["r²SCAN single point with force-theorem magnetic anisotropy, stopped by an error (10 atoms, 36 k-points, spin-polarised): 16 s on 16 vCPUs (AMD EPYC).", "r²SCAN single point (10 atoms, 36 k-points, spin-polarised): 2.3 min on 4 vCPUs (Intel Xeon).", "r²SCAN single point (10 atoms, 60 k-points, spin-polarised): 16 s on 16 vCPUs (AMD EPYC).", "pymatgen, Ewald sums of magnetic dipoles: 1 s on 4 vCPUs (Intel Xeon).", "Together these used 18 vCPU-minutes."]}}